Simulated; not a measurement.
{"formula": "BaSrGeO4", "space_group": "P2_12_12_1", "property": "electronic permittivity and Born charges", "method": {"name": "HSE06 perturbation theory, with the ions held, on the structure from r²SCAN", "program": "dft", "known_error": "In our tests of HSE06 on 19 crystals without moments, the electronic permittivity was typically 2% from the measured one, and at worst 35% too low."}, "notes": ["The indices and the reflectance, at normal incidence, hold well below the gap and above the vibrations, and the polarisability is by Clausius and Mossotti's relation. A single permittivity is a mean over directions, and the single index and the reflectance follow from the mean electronic permittivity. The principal indices are listed lowest first, and the birefringence is their spread.", "Tensors have x along a and y in the plane of a and b, and a Born tensor is that of the atom at its site's listed position, with a row for each direction of the field. An element's sites are numbered in the structure's order.", "The structure's stability wasn't tested in HSE06.", "The remaining notes are on the crystal's structure and ground state.", "The gap in r²SCAN is typically 20 to 30% too narrow, by our tests."], "values": {"electronic_permittivity": 3.27, "refractive_index": 1.81, "principal_refractive_indices": [1.796, 1.797, 1.83], "birefringence": 0.034, "reflectance_below_the_gap": 0.083, "electronic_polarisability_Å3_per_formula_unit": 11.3, "electronic_permittivity_tensor": [[3.23, 0, 0], [0, 3.35, 0], [0, 0, 3.23]], "born_charges_e": [{"site": "Ba", "mean": 2.71, "tensor": [[2.57, -0.03, 0.01], [-0.1, 3.03, 0.05], [-0.01, 0.1, 2.52]]}, {"site": "Sr", "mean": 2.57, "tensor": [[2.52, -0.04, 0.09], [0.06, 2.51, 0.01], [0.09, 0.1, 2.69]]}, {"site": "Ge", "mean": 2.94, "tensor": [[2.97, 0.05, -0.05], [0.08, 3.04, 0.1], [-0.04, 0.05, 2.82]]}, {"site": "O1", "mean": -2.08, "tensor": [[-1.89, 0.01, 0.07], [0, -2.03, 0.28], [0.03, 0.25, -2.33]]}, {"site": "O2", "mean": -2.04, "tensor": [[-1.6, -0.14, 0.12], [-0.13, -2.87, -0.1], [0.13, -0.09, -1.66]]}, {"site": "O3", "mean": -2.06, "tensor": [[-2.22, 0.27, 0.33], [0.25, -1.96, -0.19], [0.34, -0.11, -2.0]]}, {"site": "O4", "mean": -2.04, "tensor": [[-2.35, 0.12, -0.26], [0.06, -1.72, 0.06], [-0.24, -0.03, -2.04]]}]}, "structure": {"cell": {"a": 5.917, "b": 7.406, "c": 10.024}, "sites": [["Ba", "4a", 0.0153, 0.0851, 0.419], ["Sr", "4a", 0.018, 0.2475, 0.7995], ["Ge", "4a", 0.0163, 0.5301, 0.4166], ["O", "4a", 0.0049, 0.4154, 0.5713], ["O", "4a", 0.0954, 0.7538, 0.4447], ["O", "4a", 0.2385, 0.4377, 0.3217], ["O", "4a", 0.2376, 0.9879, 0.169]], "relaxed_in": "r²SCAN", "starting_structure": "a guess, made by putting other elements into another crystal's structure, and relaxing or resizing it with learned potentials"}, "ground_state": {"method": "r²SCAN", "program": "dft", "energy_above_hull_meV_per_atom": 0, "magnetic_order": "none"}, "run_times": {"this_property": ["HSE06 single point (28 atoms, 8 k-points): 39 s on 16 vCPUs (AMD EPYC).", "HSE06 DFPT permittivity and Born charges with their ground state (28 atoms, 8 k-points, further k-points of its own for the field's response): 2.0 min on 16 vCPUs (AMD EPYC).", "Together these used 42 vCPU-minutes."]}}